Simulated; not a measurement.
{"formula": "La4Y3S8", "space_group": "C2/m", "property": "relaxed structure and formation energy", "method": {"name": "r²SCAN+rVV10", "program": "dft"}, "notes": ["A learned potential took the relaxation's first steps, and DFT finished it. No distortion of lower symmetry was looked for, except any that an order of spins or orbitals brings, so the crystal may be unstable against one.", "The hull is built from a list of measured and predicted phases of these elements, in the same method. Most of those were relaxed by a learned potential and then loosely by DFT, which in a few left the potential's cell as it was.", "In our tests the cohesive energies of 22 transition metals missed by 0.4 eV per atom on average, and a compound carries its elements' errors in proportion.", "The states at the Fermi level are averaged over about 0.1 eV.", "A label such as La1 counts that element's sites, in the structure's order.", "Our list of phases has no other structure of this formula, so none was compared."], "structure": {"cell": {"a": 11.394, "b": 11.401, "c": 8.031, "beta": 134.74}, "sites": [["La", "2a", 0, 0, 0], ["La", "2d", 0, 0.5, 0.5], ["La", "4e", 0.25, 0.25, 0], ["Y", "2b", 0, 0.5, 0], ["Y", "4f", 0.25, 0.25, 0.5], ["S", "4g", 0, 0.2566, 0], ["S", "4h", 0, 0.2461, 0.5], ["S", "4i", 0.2523, 0, 0.5132], ["S", "4i", 0.2541, 0, 0.9936]], "relaxed_in": "r²SCAN+rVV10", "before_relaxation": {"source": "a calculated one from the Alexandria database", "space_group": "C2/m", "cell": {"a": 11.44, "b": 11.451, "c": 8.055, "beta": 134.66}, "sites": [["La", "2a", 0, 0, 0], ["La", "2d", 0, 0.5, 0.5], ["La", "4e", 0.25, 0.25, 0], ["Y", "2b", 0, 0.5, 0], ["Y", "4f", 0.25, 0.25, 0.5], ["S", "4g", 0, 0.2561, 0], ["S", "4h", 0, 0.2468, 0.5], ["S", "4i", 0.2522, 0, 0.5121], ["S", "4i", 0.2546, 0, 0.9955]]}}, "values": {"formation_energy_eV_per_atom": -2.372, "energy_above_hull_meV_per_atom": 82, "cohesive_energy_eV_per_atom": 6.01, "band_gap_eV": 0.0, "states_at_fermi_level_per_eV_per_atom": 0.38, "unenhanced_sommerfeld_coefficient_mJ_per_K2_per_mol_of_atoms": 0.9, "density_g_per_cm3": 4.84, "volume_Å3_per_atom": 24.7, "magnetic_order": "none", "dimensions_of_bonding": 3, "is_polar": false, "nearest_neighbours_Å": {"Y–S": 2.77, "La–S": 2.85}, "neighbours": {"La1": "6 S at 2.93 Å [LaS₆ octahedron]", "La2": "6 S (2 at 2.89 and 4 at 2.90 Å) [LaS₆ octahedron]", "La3": "6 S at 2.85 Å [LaS₆ octahedron, angles 87 to 93°]", "Y1": "6 S (4 at 2.77 and 2 at 2.78 Å) [YS₆ octahedron]", "Y2": "6 S at 2.85 Å [YS₆ octahedron, angles 87 to 93°]", "S1": "3 Y (1 at 2.77 and 2 at 2.85 Å) and 3 La (2 at 2.85 and 1 at 2.93 Å)", "S2": "2 Y at 2.85 Å and 3 La (2 at 2.85 and 1 at 2.90 Å)", "S3": "3 Y (1 at 2.78 and 2 at 2.85 Å) and 2 La at 2.90 and 2.93 Å", "S4": "1 Y at 2.77 Å and 4 La (2 at 2.85, 1 at 2.89 and 1 at 2.93 Å)"}, "lowest_mixture_of_other_formulas": [{"formula": "LaS", "space_group": "Fm-3m", "share_of_atoms": 0.42, "formation_energy_eV_per_atom": -2.466, "structure_is_from": "the Materials Project"}, {"formula": "Y7S8", "space_group": "Fm-3m", "share_of_atoms": 0.319, "formation_energy_eV_per_atom": -2.378, "structure_is_by_analogy": true}, {"formula": "La10Y9S27", "space_group": "C2/m", "share_of_atoms": 0.261, "formation_energy_eV_per_atom": -2.526, "structure_is_by_analogy": true}], "energy_above_that_mixture_meV_per_atom": 82}, "notes_on_the_results": {"notes": ["Through its 6 S, La1 shares edges with 6 La and 4 Y, and corners with 6 Y. Through its 6 S, La2 shares edges with 6 La and 6 Y. Through its 6 S, La3 shares edges with 4 La and 6 Y, and corners with 6 La (La–S–La 176 to 178°). Through its 6 S, Y1 shares edges with 6 La and 4 Y, and corners with 6 La. Through its 6 S, Y2 shares edges with 8 La and 2 Y, and corners with 6 Y (Y–S–Y 176 to 178°).", "The formation energy is relative to double hcp La, hcp Y (ferromagnetic in r²SCAN+rVV10, unlike the real metal; the moments lower that metal by about 40 meV per Y atom) and orthorhombic S₈.", "No lower state came from starting with parallel or opposed spins."], "on_the_method": {"known_error": "On compounds with a large volume per atom in our tests, it missed measured formation enthalpies by 0.06 eV per atom and volumes by 1.7% on average. Its competing phases and elements may have used any of our builds. Put on one zero, their energies agreed within 0.13 meV per atom in nine of ten, but about one magnetic run in fifty ended in another state."}}, "run_times": {"relaxation_and_ground_state": ["The learned potential PET-MAD, first guess at the structure, which DFT may not use (15 atoms): 14 s on 4 vCPUs (AMD EPYC).", "r²SCAN+rVV10 single point (15 atoms, 3×3×3 k-mesh, spin-polarised): 33 s on 4 vCPUs (AMD EPYC).", "r²SCAN+rVV10 single point, 12 runs: from 7 s (15 atoms, 96 k-points, light settings) to 36 s (30 atoms, 45 k-points, spin-polarised, light settings) on 16 vCPUs (AMD EPYC), summing to 3.0 min.", "r²SCAN+rVV10 relaxation (15 atoms, 5×5×5 k-mesh, 5 steps): 18 s on 16 vCPUs (AMD EPYC).", "r²SCAN+rVV10 single point with band energies (15 atoms, 5×5×5 k-mesh, bands at 150 k-points): 21 s on 16 vCPUs (AMD EPYC).", "Together these used 61 vCPU-minutes."]}}